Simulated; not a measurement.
{"formula": "UO2I", "space_group": "Cmcm", "property": "magnetic ordering temperature, exchange couplings and magnons", "method": {"name": "r²SCAN+rVV10 fit to collinear orders' energies, with a classical Monte Carlo", "program": "The DFT code and UppASD 6.0.2", "known_error": "Our tests had too few crystals with such spins to give its error."}, "notes": ["These values belong to the calculated collinear order, which may well not be the real one, and another order would have others.", "The couplings are from the energies of collinear orders, with the relaxed crystal held. 17 runs were made, in cells of up to 32 atoms. The k-meshes have 30 to 100 points. The order's distortion, which is averaged out of the structure, is left out of these runs too. It lowers the calculated order, so the model can understate that order's stability and its ordering temperature.", "The Curie–Weiss temperature is much rougher than an ordering temperature, and can have the wrong sign where couplings compete.", "With the same couplings, quantum spins S would have mean-field and Curie–Weiss temperatures (S + 1)/S times as large as these classical ones.", "The remaining notes are on the crystal's structure and ground state.", "A partly filled 5f shell has several states in r²SCAN, and a calculation can end in one that is up to 0.1 eV per atom above the lowest, with another gap and another ranking of the magnetic orders.", "The ground state's moments on uranium are the spins alone, without the orbital moments that spin–orbit coupling brings. The real moments on uranium, and their order, may be quite different, or they may vanish.", "r²SCAN puts the filled 5f levels of uranium too high and the empty ones too low, so the real gap may be much wider than r²SCAN's, as it was by 1.5 to 2 eV in our tests of three dioxides.", "With spin–orbit coupling a gap in r²SCAN+rVV10 is usually too narrow, so it needn't be nearer the real one than the gap without.", "r²SCAN+rVV10 can choose the wrong magnetic order, or give one to a crystal that really has none."], "caution": "Some of these results are doubtful; see the notes after them.", "structure": {"cell": {"a": 4.123, "b": 21.854, "c": 4.074}, "sites": [["U", "4c", 0, 0.0701, 0.25], ["O", "4c", 0, 0.5701, 0.25], ["O", "4c", 0, 0.9665, 0.25], ["I", "4c", 0, 0.8188, 0.25]], "relaxed_in": "r²SCAN+rVV10", "starting_structure": "a guess, made by putting other elements into another crystal's structure, and relaxing or resizing it with learned potentials"}, "values": {"neel_temperature_K": null}, "ground_state": {"method": "r²SCAN+rVV10", "program": "dft", "energy_above_hull_meV_per_atom": 0, "magnetic_order": "antiferromagnetic"}, "notes_on_the_results": {"notes": ["Those differ slightly, which adds to the error of any difference between the runs, and can by itself fail a check.", "The fit is too poor for any of the figures below to be given as a value. Such a misfit comes from couplings of more than two spins, from orbitals that are filled differently in different orders, or from longer couplings than could be fitted.", "They are fitted to E = −Σ J e·e over pairs of unit vectors, so a positive J favours parallel spins. There are 7 couplings, out to 8.4 Å, which take in those of longer bonds. Of the couplings, 4 are too small to tell from none, and taken as none. The fit misses the energies by 6.0 meV per spin, where those energies span 77 meV per spin. The spins are U 1.0 μB, by the orders' net moments. Spin–orbit coupling is left out, and the functional describes the f moments of U badly, so what follows may be far from the truth.", "The chief couplings in meV, each with the first atom's number of such neighbours and how their spins lie: U–U −14.2 (2 at 3.68 Å, half opposed), −19.5 (2 at 4.07 Å, opposed), −17.3 (2 at 6.84 Å, half opposed).", "All of one atom's couplings add up to: U +39.0 meV. In such a sum each counts as positive where it favours this order. In the model, parallel spins lie 70 meV per spin above this order, with the structure held.", "Cooled in UppASD, the model ends in a spiral or canted state, 5.9 meV per spin below this order. That gain is 23.4% of the cooled state's energy. In that state the U–U pairs at 3.68 Å that are opposed in this order have a mean cosine of +0.28, and the U–U pairs at 6.84 Å that are parallel in this order have a mean cosine of −0.75. The gain is under twice what the fit misses its own energies by, so it doesn't show which state is really lower.", "In a classical Monte Carlo (UppASD) the cooled state orders at 7.5 K, against 197 K in mean field. That state isn't the collinear order that was calculated. Its couplings of over a twentieth of the strongest join the spins only into chains. The Monte Carlo's figure then rests on what little holds the order together, and on the shape of the sample that was simulated, so it isn't given as a value. Whether and where the real crystal orders would also depend on quantum fluctuations and on the anisotropy, which is left out. The Curie–Weiss temperature is −394 K for these classical spins.", "The remaining notes are on the crystal's structure and ground state.", "In its magnetic order, a distortion shifts atoms by up to 0.05 Å, which is averaged out in the structure that is given."]}, "run_times": {"this_property": ["r²SCAN+rVV10 single point, 7 runs (spin-polarised): from 12 s (16 atoms, 50 k-points) to 3.0 min (32 atoms, 40 k-points) on 16 vCPUs (Intel Xeon), summing to 6.7 min.", "r²SCAN+rVV10 single point (8 atoms, 100 k-points, spin-polarised): 31 s on 4 vCPUs (Intel Xeon).", "r²SCAN+rVV10 single point, 8 runs (spin-polarised): from 26 s (16 atoms, 60 k-points) to 2.2 min (32 atoms, 40 k-points) on 16 vCPUs, summing to 7.8 min.", "r²SCAN+rVV10 single point (8 atoms, 100 k-points, spin-polarised): 61 s on 4 vCPUs (Intel Xeon).", "UppASD, classical Heisenberg Monte Carlo temperature scan with the model's ground state (4 spins and 12 couplings per cell, supercells of some thousands of spins): 43 s on 16 vCPUs (Intel Xeon).", "Together these used 4.2 vCPU-hours."]}}